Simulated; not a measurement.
{"formula": "Fr2LiCmBr6", "space_group": "Fm-3m", "property": "refractive index and optical absorption", "method": {"name": "r²SCAN+rVV10 by independent particles, moved to HSE06's gap, without excitons, local fields, phonons or spin–orbit coupling", "program": "dft", "known_error": "We have no test on magnets, and in our tests on 54 other crystals with direct gaps over 1.2 eV, it missed the refractive index measured below the gap by 3% on average."}, "notes": ["In a magnet one shift for all transitions is crude, and those within an ion's own shell, which colour many such crystals, are missing. If p, d or f levels of Cm form a band edge, spin–orbit coupling mixes them, which can brighten a weak or forbidden transition, though not one that parity forbids. r²SCAN+rVV10 misplaces the f levels of Cm, so the transitions from or to them are unreliable.", "Spin–orbit coupling, which is left out, narrows the band gap by an estimated 0.32 eV, and may move the onsets by as much.", "The onsets share the error of HSE06's gap. We have no test on such magnets, and in our tests on four magnetic dioxides of actinides HSE06 missed the measured gap by 0.3 eV on average.", "The remaining notes are on the crystal's structure and ground state.", "Nearly all the compounds of Cm and Fr from which the hull is built are copies of like elements' compounds, so a missing competing phase is likelier than usual.", "The gap of a halide in r²SCAN+rVV10 is typically 25 to 35% too narrow, by our tests.", "With spin–orbit coupling a gap in r²SCAN+rVV10 is usually too narrow, so it needn't be nearer the real one than the gap without.", "r²SCAN+rVV10 can choose the wrong magnetic order, or give one to a crystal that really has none."], "caution": "The crystal's structure or ground state is in some doubt; see the notes after the results.", "values": {"refractive_index_at_long_wavelengths": 1.79, "electronic_permittivity": 3.21, "refractive_index_at_589_nm": 1.82, "abbe_number": 40, "onset_of_direct_absorption_at_1_per_μm_eV": 5.41, "onset_above_band_gap_eV": 0.14, "onset_of_direct_absorption_at_10_per_μm_eV": 6.23, "direct_absorption_at_589_nm_per_μm": 0, "efficiency_of_an_ideal_solar_cell_0.5_μm_thick_by_direct_absorption_percent": 0.0}, "structure": {"cell": {"a": 11.114}, "sites": [["Fr", "8c", 0.25, 0.25, 0.25], ["Li", "4a", 0, 0, 0], ["Cm", "4b", 0.5, 0.5, 0.5], ["Br", "24e", 0.2449, 0, 0]], "relaxed_in": "r²SCAN+rVV10", "starting_structure": "a guess, made by putting other elements into another crystal's structure, with its cell estimated from like compounds, by learned potentials and a fit to DFT's volumes"}, "ground_state": {"method": "r²SCAN+rVV10", "program": "dft", "energy_above_hull_meV_per_atom": 0, "magnetic_order": "ferromagnetic", "kind_of_order_is_decided_in_this_method": false}, "notes_on_the_results": {"notes": ["Every transition is moved up by 1.57 eV, which makes the least direct gap 5.27 eV, as in HSE06. That is also its band gap.", "The transition across r²SCAN+rVV10's least direct gap, at Γ, is forbidden or nearly so: its Kane energy 2|p|²/m is under 0.01 eV. The first transition at that point whose mean Kane energy is 1 eV or more lies 0.82 eV higher.", "Up to 12 eV, the mean ε₂, smoothed by 0.1 eV, has peaks of 2.5 at 6.5 eV, 3.4 at 7.9 eV, 4.6 at 9.4 eV and 5.0 at 10.2 eV.", "The remaining notes are on the crystal's structure and ground state.", "The magnetic order is undecided, since the lowest states are too close to rank with confidence. The spins lie 7.9 Å or more apart and hardly couple, so they would be paramagnetic at all but the lowest temperatures.", "The gap depends on the order: in r²SCAN+rVV10 and on the same k-points, another state, with opposed spins and no net moment, has a gap that is 0.06 eV wider."]}, "run_times": {"this_property": ["HSE06 single point with band energies (10 atoms, 16 k-points, bands at 3 k-points, spin-polarised): 1.8 min on 16 vCPUs (AMD EPYC).", "r²SCAN+rVV10 single point with independent-particle optics, 2 runs (10 atoms, 128 k-points, spin-polarised): 86 s (1 k-point for the optics, 40 empty bands) and 12 min (71 empty bands, k·p interpolation between the k-points) on 4 vCPUs (Intel Xeon).", "Together these used 83 vCPU-minutes."]}}